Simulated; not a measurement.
{"formula": "CuHPO3·2H2O", "space_group": "P2_12_12_1", "property": "a calculation that gave no result", "of": {"calculation": "Bader's analysis"}, "method": {"name": "Bader's analysis, for the crystal as relaxed in r²SCAN", "program": "dft"}, "notes": ["The remaining notes are on the crystal's structure and ground state.", "r²SCAN binds monovalent Cu in oxides too weakly against divalent Cu and the metal, by about 0.1 eV for each Cu atom in our test against measurement. So it makes Cu₂O unstable against CuO and Cu, though the real one is stable.", "r²SCAN can choose the wrong magnetic order, or give one to a crystal that really has none."], "caution": "The crystal's structure or ground state is in some doubt; see the notes after the results.", "structure": {"cell": {"a": 6.651, "b": 7.34, "c": 8.958}, "sites": [["Cu", "4a", 0.2306, 0.031, 0.4041], ["H", "4a", 0.0167, 0.4422, 0.3422], ["H", "4a", 0.062, 0.6449, 0.3245], ["H", "4a", 0.139, 0.692, 0.6133], ["H", "4a", 0.1208, 0.3128, 0.5591], ["H", "4a", 0.1862, 0.6321, 0.9635], ["P", "4a", 0.0111, 0.3175, 0.8523], ["O", "4a", 0.0012, 0.9722, 0.5327], ["O", "4a", 0.023, 0.8863, 0.8079], ["O", "4a", 0.0471, 0.056, 0.1862], ["O", "4a", 0.193, 0.2888, 0.4635], ["O", "4a", 0.2165, 0.2233, 0.8578]], "relaxed_in": "r²SCAN", "starting_structure": "a measured one from the Crystallography Open Database"}, "ground_state": {"method": "r²SCAN", "program": "dft", "energy_above_hull_meV_per_atom": 114, "magnetic_order": "antiferromagnetic"}, "notes_on_the_results": {"notes": ["The DFT code has no result, since this run didn't finish.", "The remaining notes are on the crystal's structure and ground state.", "Without a U, the gap in r²SCAN of a compound with moments on an open d shell can be several times too narrow."]}, "run_times": {"this_calculation": ["r²SCAN single point with Bader charges, stopped by an error, 3 runs (48 atoms, 96 k-points, spin-polarised): 6.3 to 10 min each on 16 vCPUs (AMD EPYC), summing to 24 min."]}}